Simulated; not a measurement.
{"formula": "Ce3Pd3Bi4", "space_group": "I-43d", "property": "relaxed structure and ground state", "method": {"name": "vdW-DF-cx", "program": "VASP 6.6.1", "in_general": "The crystal is relaxed with density functional theory in VASP, a plane-wave PAW code, using vdW-DF-cx, a nonlocal van der Waals functional, with spin. DFT starts from a learned potential's guess (PET-MAD or PET-OMat) where that lies near the starting structure, and from the starting structure too where the guess goes far. A few collinear magnetic orders are tried wherever a moment survives, and the relaxation keeps the starting symmetry unless such an order lowers it. All this is at 0 K, for perfectly ordered crystals, without zero-point energy, spin–orbit coupling or a Hubbard U. VASP gives the energies, forces and stresses, and our own optimiser moves the atoms and the cell, with the stress corrected for the finite cutoff.", "caveats": ["Spin–orbit coupling, which is left out, may narrow or close this gap. In our tests on 266 insulators with bismuth, pooled over methods from PBE and r²SCAN to hybrids and G₀W₀, it took 0.45 eV off the gap in the median, and up to 1.7."]}, "notes": ["Ce's 4f electrons are in the valence. Functionals often place such levels poorly, and we haven't tested vdW-DF-cx on them."], "values": {"volume_Å3_per_atom": 24.35, "density_g_per_cm3": 10.74, "formation_energy_eV_per_atom": -0.787, "band_gap_eV": 0.21, "least_direct_gap_eV": 0.26, "magnetic_order": "none"}, "structure": {"cell": {"a": 9.913}, "sites": [["Ce", "12a", 0.375, 0, 0.25], ["Pd", "12b", 0.875, 0, 0.25], ["Bi", "16c", 0.0872, 0.0872, 0.0872]], "relaxed_in": "vdW-DF-cx", "starting_structure": "a calculated one from the Materials Project", "before_relaxation": {"space_group": "I-43d", "cell": {"a": 10.017}, "sites": [["Ce", "12a", 0.375, 0, 0.25], ["Pd", "12b", 0.875, 0, 0.25], ["Bi", "16c", 0.0849, 0.0849, 0.0849]]}}, "notes_on_the_results": {"notes": ["Relaxed Ce₃Pd₃Bi₄: space group I-43d, 20 atoms in the primitive cell, 24.35 Å³ per atom, 10.74 g/cm³", "Neighbours: Ce has 4 Pd at 3.04 Å and 8 Bi (4 at 3.39 and 4 at 3.47 Å). Pd has 4 Bi at 2.79 Å and 4 Ce at 3.04 Å. Bi has 3 Pd at 2.79 Å and 6 Ce (3 at 3.39 and 3 at 3.47 Å). The shortest Bi–Bi distance is 3.66 Å.", "Formation energy: −0.787 eV per atom, from fcc Ce (space group Fm-3m), fcc Pd (space group Fm-3m) and rhombohedral Bi (space group R-3m).", "Magnetism: no moments survive from a start with parallel spins.", "Band gap (vdW-DF-cx): 0.21 eV, indirect, from H to a point near k = (0.2, 0, 0). The least direct gap is 0.26 eV, at a point near k = (0.76, 0, 0). Spin–orbit coupling, which is left out, may narrow or close this gap. In our tests on 266 insulators with bismuth, pooled over methods from PBE and r²SCAN to hybrids and G₀W₀, it took 0.45 eV off the gap in the median, and up to 1.7. Here k is in the reciprocal axes of the conventional cell."]}, "run_times": {"this_calculation": ["VASP, vdW-DF-cx single point, 2 runs (20 atoms): 6.8 min (4×4×4 k-mesh) and 7.5 min (3×3×3 k-mesh, spin-polarised, light settings) on 32 vCPUs.", "The learned potential PET-OMat, finite-difference Hessian to precondition DFT's relaxation (20 atoms): 12 s on 4 vCPUs (AMD EPYC).", "VASP, vdW-DF-cx relaxation (20 atoms, 3×3×3 k-mesh, 3 steps): 8.0 min on 32 vCPUs (Intel Xeon).", "VASP, vdW-DF-cx single point with band energies (20 atoms, 4×4×4 k-mesh, bands at 49 k-points): 18 min on 32 vCPUs (AMD EPYC).", "Together these used 22 vCPU-hours."]}}